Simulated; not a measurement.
{"formula": "Cu3PS4", "space_group": "Pmn2_1", "property": "the band gap in the modified Becke–Johnson potential, a semilocal stand-in for a hybrid", "method": {"name": "the mBJ potential, starting from the crystal as relaxed in r²SCAN", "program": "VASP 6.6.1", "run_in": "mBJ", "in_general": "Tran and Blaha's potential (2009) is made for gaps. It is self-consistent on the ground state's structure and magnetic order, without spin–orbit coupling. In our tests against measured gaps, it erred by 0.2 eV without bias for 29 common s–p semiconductors, where r²SCAN was 0.55 too low. mBJ averaged 0.7 too low for wide-gap insulators, 0.4 for empty d shells and 1.3 for copper(I). Open d shells can be far off. VASP gives the potential and its levels, and our own scripts find the band edges.", "caveats": ["The authors of mBJ fitted its two parameters to the measured band gaps of 23 solids, and this crystal may have been among them."]}, "values": {"band_gap_in_mBJ_in_eV": 1.54, "excess_of_the_least_direct_gap_over_the_band_gap_in_mBJ_in_eV": 0.17}, "structure": {"cell": {"a": 7.22, "b": 6.291, "c": 6.038}, "sites": [["Cu", "2a", 0, 0.1514, 0], ["Cu", "4b", 0.2471, 0.3248, 0.4924], ["P", "2a", 0, 0.8256, 0.5027], ["S", "2a", 0, 0.1355, 0.6231], ["S", "2a", 0, 0.8213, 0.158], ["S", "4b", 0.2372, 0.668, 0.6183]], "relaxed_in": "r²SCAN", "starting_structure": "a measured one from the Crystallography Open Database"}, "notes_on_the_results": {"notes": ["Band gap in mBJ, by VASP, on the structure that r²SCAN gave: 1.54 eV, indirect, from the zone-boundary point k = (0, 0.5, 0) to a point near k = (0, 0, 0.4). The least direct gap is 1.71 eV, at a point near k = (0, 0.5, 0.07). Here k is in the reciprocal axes of the conventional cell.", "The potential's strength c, which follows from the cell's mean of |∇ρ|/ρ, is 1.26. Becke and Johnson's own potential has c = 1.", "Band gap in r²SCAN itself, by our DFT code in the ground state: 1.39 eV, indirect, from the zone-boundary point k = (0, 0.5, 0) to a point near k = (0, 0, 0.4)."]}, "run_times": {"this_calculation": ["VASP, mBJ ground state and band-edge search (16 atoms, 36 k-points): 9.6 min on 16 vCPUs (AMD EPYC)."]}}